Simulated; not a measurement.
{"formula": "BaSrYNbO6", "space_group": "P222", "property": "relaxed structure and formation energy", "method": {"name": "r²SCAN", "program": "dft", "known_error": "On oxides and halides in our tests, it missed measured formation enthalpies by 0.07 eV per atom and volumes by 1% on average. Its competing phases and elements may have used any of our builds. Put on one zero, their energies agreed within 0.13 meV per atom in nine of ten, but about one magnetic run in fifty ended in another state."}, "notes": ["A learned potential took the relaxation's first steps, and DFT finished it. No distortion of lower symmetry was looked for, except any that an order of spins or orbitals brings, so the crystal may be unstable against one.", "The hull is built from a list of measured and predicted phases of these elements, in the same method. Most of those were relaxed by a learned potential and then loosely by DFT, which in a few left the potential's cell as it was.", "In our tests the cohesive energies of 22 transition metals missed by 0.4 eV per atom on average, and a compound carries its elements' errors in proportion.", "A label such as Ba1 counts that element's sites, in the structure's order.", "The relaxed crystal is itself among the listed phases, one from the Materials Project.", "In a wide-gap oxide of Ti, V, Nb, Ta, Mo or W, the gap in r²SCAN is typically 0 to 15% below the measured edge of absorption, by our tests."], "structure": {"cell": {"a": 8.38, "b": 8.38, "c": 8.344}, "sites": [["Ba", "1a", 0, 0, 0], ["Ba", "1b", 0.5, 0, 0], ["Ba", "1d", 0, 0, 0.5], ["Ba", "1h", 0.5, 0.5, 0.5], ["Sr", "1c", 0, 0.5, 0], ["Sr", "1e", 0.5, 0.5, 0], ["Sr", "1f", 0.5, 0, 0.5], ["Sr", "1g", 0, 0.5, 0.5], ["Y", "4u", 0.2507, 0.2516, 0.2505], ["Nb", "4u", 0.2497, 0.254, 0.7486], ["O", "4u", 0.0141, 0.2406, 0.7199], ["O", "4u", 0.2309, 0.4868, 0.7115], ["O", "4u", 0.2188, 0.2834, 0.9853], ["O", "4u", 0.2608, 0.0158, 0.7763], ["O", "4u", 0.2878, 0.2194, 0.515], ["O", "4u", 0.485, 0.2758, 0.7845]], "relaxed_in": "r²SCAN", "before_relaxation": {"source": "a calculated one from the Materials Project", "space_group": "P222", "cell": {"a": 8.458, "b": 8.464, "c": 8.467}, "sites": [["Ba", "1a", 0, 0, 0], ["Ba", "1b", 0.5, 0, 0], ["Ba", "1d", 0, 0, 0.5], ["Ba", "1h", 0.5, 0.5, 0.5], ["Sr", "1c", 0, 0.5, 0], ["Sr", "1e", 0.5, 0.5, 0], ["Sr", "1f", 0.5, 0, 0.5], ["Sr", "1g", 0, 0.5, 0.5], ["Y", "4u", 0.2506, 0.2527, 0.2502], ["Nb", "4u", 0.2493, 0.2537, 0.7491], ["O", "4u", 0.0134, 0.2296, 0.7273], ["O", "4u", 0.2177, 0.4868, 0.7128], ["O", "4u", 0.2198, 0.282, 0.9862], ["O", "4u", 0.2703, 0.0148, 0.7721], ["O", "4u", 0.286, 0.2213, 0.5144], ["O", "4u", 0.4854, 0.2865, 0.7831]]}}, "values": {"formation_energy_eV_per_atom": -3.377, "energy_above_hull_meV_per_atom": 14, "cohesive_energy_eV_per_atom": 6.52, "band_gap_eV": 3.59, "gap_is_direct": true, "least_direct_gap_eV": 3.59, "density_g_per_cm3": 5.7, "volume_Å3_per_atom": 14.65, "magnetic_order": "none", "dimensions_of_bonding": 3, "is_polar": false, "nearest_neighbours_Å": {"Nb–O": 1.98, "Y–O": 2.22, "Sr–O": 2.56, "Ba–O": 2.73}, "neighbours": {"Ba1 and Ba3": "12 O at 2.73 to 3.18 Å", "Ba2": "12 O (4 at 2.74, 4 at 2.93 and 4 at 3.35 Å) [distorted BaO₁₂ cuboctahedron]", "Ba4": "12 O (4 at 2.87, 4 at 2.95 and 4 at 3.03 Å)", "Sr1 and Sr2": "12 O (4 at 2.58 to 2.60 and 8 at 2.98 to 3.30 Å) [distorted SrO₁₂ cuboctahedron]", "Sr3": "8 O (4 at 2.56 and 4 at 3.06 Å) [4 more O at 3.32 Å]", "Sr4": "8 O (4 at 2.62 and 4 at 2.85 Å) [distorted SrO₈ cube; 4 more O at 3.37 Å]", "Y": "6 O at 2.22 to 2.25 Å [YO₆ octahedron]", "Nb": "6 O at 1.98 to 2.01 Å [NbO₆ octahedron]", "O1": "1 Nb at 1.99 Å, 1 Y at 2.23 Å, 2 Ba at 2.73 and 3.09 Å and 2 Sr at 2.85 and 3.19 Å", "O2": "1 Nb at 1.98 Å, 1 Y at 2.22 Å, 3 Sr (1 at 2.62, 1 at 3.09 and 1 at 3.30 Å) and 1 Ba at 2.87 Å", "O3": "1 Nb at 2.01 Å, 1 Y at 2.24 Å, 2 Sr at 2.58 and 2.98 Å and 2 Ba at 3.00 and 3.35 Å", "O4": "1 Nb at 2.01 Å, 1 Y at 2.25 Å, 3 Ba (1 at 2.74, 1 at 2.88 and 1 at 3.18 Å) and 1 Sr at 3.06 Å", "O5 and O6": "1 Nb at 2.00 Å, 1 Y at 2.24 Å, 1 Sr at 2.56 to 2.60 Å and 2 Ba at 2.93 to 3.03 Å"}, "shortest_distances_of_other_pairs_Å": {"Sr–Nb": 3.6, "Ba–Nb": 3.6, "Ba–Y": 3.61, "Sr–Y": 3.61}, "lowest_mixture_of_other_formulas": [{"formula": "Ba2YNbO6", "space_group": "Fm-3m", "share_of_atoms": 0.5, "formation_energy_eV_per_atom": -3.395, "structure_is_from": "the Materials Project"}, {"formula": "Sr2YNbO6", "space_group": "P2_1/c", "share_of_atoms": 0.5, "formation_energy_eV_per_atom": -3.388, "structure_is_from": "the Materials Project"}], "energy_above_that_mixture_meV_per_atom": 14}, "notes_on_the_results": {"notes": ["Through its 12 O, Ba1 shares faces with 4 Ba, 2 Sr, 4 Y and 4 Nb, and corners with 12 Sr. Through their 12 O, Ba2 and Ba3 each share faces with 2 Ba, 2 Sr, 4 Y and 4 Nb, edges with 2 Sr, and corners with 8 Ba and 4 Sr. Through its 12 O, Ba4 shares faces with 2 Sr, 4 Y and 4 Nb, edges with 4 Sr, and corners with 8 Ba and 4 Sr. Through its 8 to 12 O, each Sr shares faces with 0 to 4 Ba, 0 to 4 Sr, 0 to 4 Y and 0 to 4 Nb, edges with 0 to 4 Ba, 0 to 4 Y and 0 to 4 Nb, and corners with 4 to 12 Ba and 0 to 4 Sr. Through its 6 O, Y shares faces with 4 Ba and 2 Sr, edges with 2 Sr, and corners with 6 Nb. Through its 6 O, Nb shares faces with 4 Ba and 2 Sr, edges with 2 Sr, and corners with 6 Y.", "The formation energy is relative to bcc Ba, fcc Sr (ferromagnetic in r²SCAN, unlike the real metal; the moments lower that metal by about 8 meV per Sr atom), hcp Y (ferromagnetic in r²SCAN, unlike the real metal; the moments lower that metal by about 40 meV per Y atom), bcc Nb and O₂ molecules.", "Another structure of this formula, one from the Materials Project in space group P-1, lies 1 meV per atom below the crystal, which counts as a tie, and has nearly the same volume.", "No moments survive from a start with parallel spins.", "The band gap is direct, at Γ."]}, "run_times": {"relaxation_and_ground_state": ["The learned potential PET-MAD, first guess at the structure, which DFT may not use (40 atoms): 23 s on 4 vCPUs (AMD EPYC).", "r²SCAN single point, 2 runs (40 atoms): 14 s (3×3×3 k-mesh, spin-polarised) and 32 s (96 k-points) on 16 vCPUs (AMD EPYC).", "r²SCAN relaxation (40 atoms, 3×3×3 k-mesh, 4 steps): 18 s on 16 vCPUs (AMD EPYC).", "r²SCAN single point with band energies, 2 runs (40 atoms, 3×3×3 k-mesh): 15 s (bands at 4 k-points) and 39 s (bands at 42 k-points) on 16 vCPUs (AMD EPYC).", "Together these used 33 vCPU-minutes."]}}